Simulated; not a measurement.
{"formula": "MgZn2Ga", "space_group": "Cmcm", "property": "electric field gradients and quadrupole couplings", "method": {"name": "r²SCAN", "program": "dft", "known_error": "In our tests on 74 crystals, 83 quadrupole couplings of various elements lay typically 10% from the measured ones, and within 25% four times in five, though small ones can be far off."}, "notes": ["The gradients are for atoms at rest. Vzz is the tensor's principal value of largest size. A coupling is the size of eQVzz/h, for the isotope's tabulated quadrupole moment Q (Stone, IAEA, INDC(NDS)-0833, 2021)."], "caution": "Some of these results are doubtful; see the notes after them.", "structure": {"cell": {"a": 4.107, "b": 9.558, "c": 6.828}, "sites": [["Mg", "4c", 0, 0.072, 0.25], ["Zn", "8f", 0, 0.3737, 0.0574], ["Ga", "4c", 0, 0.7806, 0.25]], "relaxed_in": "r²SCAN", "starting_structure": "a calculated one from the Alexandria database"}, "values": {"sites": {"Mg": {"Vzz_1e21_V_per_m2": 0.69, "asymmetry": 0.74, "isotope": "25Mg", "quadrupole_coupling_size_MHz": 3.33, "highest_NQR_line_MHz": 0.918}, "Zn": {"Vzz_1e21_V_per_m2": -2.16, "asymmetry": 0.51, "isotope": "67Zn", "quadrupole_coupling_size_MHz": 6.37, "highest_NQR_line_MHz": 1.83}, "Ga": {"Vzz_1e21_V_per_m2": -1.89, "asymmetry": 0.71, "Vzz_axis": "along a", "isotope": "69Ga", "quadrupole_coupling_size_MHz": 7.83, "highest_NQR_line_MHz": 4.23}}}, "ground_state": {"method": "r²SCAN", "program": "dft", "energy_above_hull_meV_per_atom": 31, "magnetic_order": "none"}, "notes_on_the_results": {"notes": ["By Löwdin's projections, Ga's p orbital along the axis of Vzz holds 1.26 electrons, and the two across it 1.22 each on average. These counts move charge from anions to cations, so they compare only between sites with like neighbours, and to about 0.03 electron. In our tests an imbalance of under 0.2 electron followed the gradient poorly.", "At Mg and Zn, a coarser mesh of k-points may change the gradient by up to a quarter, or by 0.04 × 10²¹ V/m² where it is small."]}, "run_times": {"this_property": ["r²SCAN single point with electric field gradients, 2 runs (8 atoms): 14 s (1,536 k-points) and 24 s (2,880 k-points) on 16 vCPUs (AMD EPYC).", "r²SCAN single point (8 atoms, 800 k-points): 27 s on 4 vCPUs (AMD EPYC).", "Together these used 12 vCPU-minutes."]}}